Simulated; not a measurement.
{"formula": "Zr6RuSb2", "space_group": "P-62m", "property": "optical response and colour of a metal", "method": {"name": "r²SCAN", "program": "dft", "known_error": "In our tests on 21 metals, its reflectance near 633 nm missed the measured one by 4 percentage points in the median, but by 19 to 28 in copper, TiN and AuAl₂, and in an earlier test by 38 in VN."}, "notes": ["The spectrum is that of independent particles, without local fields or spin–orbit coupling. The free electrons' damping isn't calculated, but taken as 0.1 eV. The transitions between bands are smeared by 0.1 eV, and their lifetimes, which would smooth peaks and dips, are left out.", "A reflectance is a flat surface's at normal incidence, and the colour is that of its mirror reflection in daylight. They and ε are means over polarisations. The film is free-standing and has that mean ε, and the sunlight is AM1.5G. The sphere is far smaller than the wavelength, and a value for a range is a mean over photon energy.", "The lowest plasmon is taken as the first energy at which ε₁ rises through zero with an ε₂ under 2, or under 5 if that zero is sharp. The strongest peak of energy loss can lie far higher. Over 8 eV ε₁ often grazes zero, so the plasmon can be many eV wide, and another zero could have counted. Its energy hasn't been tested against measurement."], "values": {"unscreened_plasma_energy_of_free_electrons_eV": 3.01, "least_unscreened_plasma_energy_over_polarisations_eV": 2.01, "polarisation_of_plasmon_and_onset": "along c", "lowest_plasmon_eV": 17.19, "interband_onset_eV": null, "reflectance_percent": {"450 nm": 48, "550 nm": 53, "633 nm": 54, "650 nm": 54}, "permittivity_at_633_nm": {"ε1": 0.95, "ε2": 21}, "interband_ε2": {"0.5 eV": 60, "0.75 eV": 43, "1 eV": 34, "1.25 eV": 31, "1.5 eV": 28, "2 eV": 21, "3 eV": 14, "5 eV": 11}, "colour_CIELAB": {"L*": 77, "a*": 0, "b*": 4, "C*": 4}, "sunlight_absorbed_by_an_opaque_piece_percent": 44, "daylight_through_a_10_nm_film_percent": 24, "width_of_hyperbolic_range_eV": 0.0, "absorption_of_a_small_sphere_in_water_um2_per_um3": {"400 to 700 nm": 15, "700 to 1350 nm": 4.9}, "mean_interband_ε2_from_800_to_2500_nm": 37}, "structure": {"cell": {"a": 7.874, "c": 3.649}, "sites": [["Zr", "3f", 0.4045, 0, 0], ["Zr", "3g", 0.7533, 0, 0.5], ["Ru", "1a", 0, 0, 0], ["Sb", "2d", "1/3", "2/3", 0.5]], "relaxed_in": "r²SCAN", "starting_structure": "a calculated one, made by putting other elements into a structure from the Materials Project or the Crystallography Open Database and relaxing it with the learned potential PET-OMat"}, "ground_state": {"method": "r²SCAN", "program": "dft", "energy_above_hull_meV_per_atom": 7, "magnetic_order": "none"}, "notes_on_the_results": {"notes": ["The free electrons' plasma energy is 3.01 eV (2.0 across c and 4.4 along c). The plasmon is given for light polarised along c, where the crystal conducts best. That polarisation's ε₁ first rises through zero at 2.88 eV, but with an ε₂ of 12 that is too damped to count as a plasmon. The lowest zero that is sharp, or has little loss, is the plasmon at 17.19 eV.", "For light polarised along c, the ε₂ of the transitions between bands is already over 1 at 0.3 eV, the lowest energy that is looked at, so no onset is given. A clear window, in which it stays under 1 just above the plasmon, is looked for only where the plasmon lies under 5 eV.", "At 633 nm, by axis, ε is 2.5 + 22i across c and −2.1 + 20i along c. Depending on the polarisation, it reflects 53% across c and 56% along c, a contrast of 2 points by the unrounded values.", "The absorption of a small sphere of it in water has no strong, clear peak between 0.5 and 5 eV, but rises to 50 μm² per μm³ by 5 eV. The sphere's plasmon needs ε₁ near −3.5 and a small ε₂.", "From 0.3 eV, the lowest energy that is looked at, to 2.88 eV, ε₁ is negative for one polarisation and positive for another, and that is the widest of several such stretches. But to count as hyperbolic it has to be larger in size than ε₂ in both, and no such range is 0.05 eV wide. Within that stretch it comes nearest at 2.72 eV, where ε is 3.1 + 16i across c and −2.6 + 13i along c."]}, "run_times": {"this_property": ["r²SCAN single point with independent-particle optics (9 atoms, 432 k-points, 153 bands, k·p interpolation between the k-points): 1.9 min on 4 vCPUs (AMD EPYC)."]}}